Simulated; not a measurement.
{"material": "amorphous W₇₄B₂₆", "nominal_atomic_percent": {"B": 26.0, "W": 74.0}, "how_its_cells_were_made": "The learned potential PET-MAD-S 1.6 cooled 6 melts of about 100 atoms (starting temperature 4500 K) at 120 K/ps, with its pressure corrected to DFT's, to 45% of their starting temperature, and then to 300 K in a few ps. VASP, in r²SCAN at one k-point, without spin, then relaxed each glass's atoms and volume at 0 K. So fast a quench leaves more disorder than a real glass has, and the composition may really crystallise or unmix.", "cell": "Number 1 of 6. One cell's values scatter about the glass's.", "atoms_in_the_cell": {"B": 26, "W": 74}, "structure": {"method": "A learned potential's quench, relaxed in r²SCAN by VASP.", "cubic_cell_side_angstrom": 11.098, "positions_angstrom": {"B": [[3.57, 2.29, 4.64], [6.13, 5.67, 3.84], [0.01, 0.84, 5.85], [5.16, 1.38, 4.6], [1.04, 4.65, 1.46], [8.64, 8.46, 7.84], [2.77, 1.47, 8.03], [3.89, 7.62, 2.13], [9.22, 4.71, 4.92], [5.26, 6.66, 5.19], [9.65, 9.78, 0.6], [2.88, 10.72, 3.42], [8.08, 10.04, 7.28], [7.52, 7.32, 1.45], [4.0, 5.92, 9.45], [0.71, 8.6, 3.11], [1.76, 5.61, 4.29], [3.99, 9.59, 10.39], [8.75, 1.85, 3.08], [4.08, 3.85, 1.75], [4.73, 4.41, 9.76], [10.75, 8.81, 10.76], [9.56, 5.9, 9.97], [0.64, 6.62, 7.02], [10.91, 2.49, 7.19], [5.95, 10.29, 1.7]], "W": [[2.93, 6.61, 6.19], [6.25, 11.01, 6.44], [10.87, 4.82, 8.43], [8.55, 7.96, 10.61], [1.59, 9.22, 9.78], [2.59, 0.39, 10.59], [1.24, 10.22, 1.8], [2.3, 3.81, 3.25], [9.7, 8.8, 4.21], [6.91, 1.27, 8.71], [6.1, 6.13, 10.14], [10.66, 2.87, 2.16], [6.17, 3.8, 8.12], [0.38, 6.58, 11.04], [5.92, 3.39, 0.35], [9.52, 10.24, 9.21], [9.95, 0.16, 2.41], [0.36, 4.6, 5.81], [1.72, 6.75, 2.24], [5.44, 6.33, 7.4], [7.97, 3.9, 3.09], [3.05, 8.61, 4.05], [0.73, 7.41, 4.93], [0.91, 0.21, 7.9], [1.95, 2.47, 0.9], [5.89, 5.69, 1.65], [4.08, 10.7, 8.29], [1.42, 1.39, 3.74], [4.14, 8.07, 8.78], [10.05, 2.54, 4.77], [4.29, 4.31, 5.64], [8.5, 2.3, 0.69], [8.29, 11.01, 4.6], [1.93, 8.89, 7.03], [9.77, 1.96, 9.15], [2.93, 4.73, 0.08], [4.71, 8.76, 6.23], [7.03, 2.49, 5.52], [1.97, 6.47, 8.76], [7.35, 8.25, 5.89], [10.19, 7.89, 1.82], [3.91, 5.86, 3.46], [8.22, 4.05, 9.77], [4.65, 2.01, 6.89], [3.89, 1.33, 2.35], [5.8, 7.93, 3.22], [3.12, 4.18, 8.05], [10.59, 7.65, 8.67], [9.06, 0.95, 6.88], [7.89, 9.41, 2.29], [5.39, 3.4, 3.44], [10.19, 9.6, 6.56], [6.76, 1.18, 2.4], [10.68, 5.28, 3.23], [8.22, 6.61, 3.54], [3.33, 0.1, 5.65], [8.04, 6.3, 8.26], [7.81, 10.87, 0.05], [4.24, 2.3, 9.6], [5.86, 8.51, 0.32], [0.92, 10.17, 4.7], [3.76, 9.74, 1.55], [7.09, 5.19, 5.7], [6.61, 9.18, 8.84], [10.77, 3.95, 10.92], [8.6, 5.4, 0.94], [10.95, 0.66, 11.02], [1.31, 2.65, 9.28], [8.89, 3.75, 7.07], [9.59, 6.61, 6.17], [3.23, 7.38, 0.01], [5.5, 10.39, 3.92], [5.31, 0.34, 10.93], [1.83, 2.45, 6.15]]}}, "density": {"method": "The volume that VASP's r²SCAN gave after the learned potential's quench.", "known_error": "Against 31 measured amorphous metals it was 3% high on average, and its root-mean-square error in a change was 9%.", "g_per_cm3": 16.9}, "resistivity": {"method": "Calculated by the Kubo–Greenwood formula, in r²SCAN without spin, by our plane-wave PAW DFT code, at 500 eV on a shifted 3×3×3 mesh. The formula's delta function is broadened to a half-width of 0.1 eV at 1/e of its height. The conductivity is averaged over the axes. The structure is VASP's relaxed one, with no thermal motion, so the temperature enters only by the Fermi function. Spin–orbit coupling, localisation beyond the cell, and a real sample's impurities, voids and surfaces are left out.", "known_error": "It narrowly missed our bar on 93 measured amorphous metals with under 40% of Mn, Fe and Co. It was about 10% low on average, and the root-mean-square error of the logarithm was 26% (32% among films), against 53% for one constant. By a split made afterwards, the 71 that are based on transition metals give 21% against 28%, with 83% of clearly different pairs in the right order, where our bar is 85%. All ten that measure over 300 µΩ cm came out at 0.4 to 0.7 of that. Only one of the 93 held nitrogen, and none was a boride or phosphide of an early transition metal.", "cautions": ["Some of these results are doubtful; see the notes after them."], "at_300_k_microohm_cm": 160.0, "at_other_broadenings_microohm_cm": {"0.05 eV": 157.0, "0.2 eV": 154.0, "0.4 eV": 148.0}, "notes_on_the_results": {"cautions": ["In this cell, the program found no broadening at which the conductivity is level at 300 K.", "Among the checked alloys that were calculated at 100 to 200 µΩ cm, one constant did as well as this method (22%), so a small difference from another such alloy may not be real."]}}, "density_of_states": {"method": "Our sums over the same levels, in r²SCAN without spin, by our plane-wave PAW DFT code, each broadened by exp(−x²/s²) with s = 0.15 eV, and counting both spins.", "known_error": "It wasn't checked against measurements. A measured Sommerfeld coefficient is larger than the bare one, by the electrons' coupling to vibrations and spins.", "at_the_fermi_level_per_ev_and_atom": 0.47}, "run_times": ["r²SCAN ground state and Kubo–Greenwood sums in our DFT code (100 atoms): 148 s on 16 vCPUs (AMD EPYC)."]}